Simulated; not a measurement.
{"formula": "NaSbS2", "space_group": "C2/m", "property": "phonon spectrum", "method": {"name": "harmonic phonons by finite displacements in r²SCAN", "program": "Our DFT code for the forces and phonopy 4.13 for the dynamical matrices, with our own scripts for the force constants, their interpolation and the sums", "known_error": "In our tests of r²SCAN, 11 of 136 crystals with a measured structure had an imaginary mode, and in 7 crystals whose lowest mode was at 20i to 73i cm⁻¹, VASP's lay within 9 cm⁻¹ of it. Those tests had phonopy's usual interpolation, and not this one, which hasn't been tested against measurement. It's least sure for the softest sound waves, which it can make too stiff or too soft, above all in layers, chains or molecules."}, "notes": ["The force constants are from frozen waves at 6 distinct wavevectors, on a superlattice that is at least 11 Å across.", "The LO–TO splitting is from Born charges and ε∞ found by perturbation theory in our DFT code with r²SCAN.", "The optical frequencies at Γ are without the shift of the longitudinal modes.", "The zone's boundary is listed only where a wave doubles the cell.", "A negative frequency is an imaginary one.", "Wavevectors q are in the reciprocal axes of the conventional cell.", "The values leave out spin–orbit coupling.", "The remaining notes are on the crystal's structure and ground state.", "A real form can lie above another if it is made at high pressure or temperature. DFT can also misrank two forms, as r²SCAN puts rutile above anatase, and hcp Co above bcc."], "caution": "Some of these results are doubtful; see the notes after them.", "structure": {"cell": {"a": 12.773, "b": 5.571, "c": 5.897, "beta": 116.07}, "sites": [["Na", "4i", 0.1268, 0, 0.374], ["Sb", "4i", 0.3668, 0, 0.084], ["S", "4i", 0.1371, 0, 0.8767], ["S", "4i", 0.3786, 0, 0.6862]], "relaxed_in": "r²SCAN", "starting_structure": "a calculated one from the Materials Project"}, "values": {"has_imaginary_modes": true, "most_imaginary_frequency_cm-1": -166, "most_imaginary_at": "Γ", "highest_frequency_cm-1": 356, "optical_frequencies_at_gamma_cm-1": [-166, -92, 69, 89, 100, 101, 116, 120, 127, 134, 137, 139, 173, 185, 198, 214, 237, 239, 241, 314, 321], "highest_longitudinal_frequency_at_gamma_cm-1": 354, "frequencies_at_zone_boundary_cm-1": {"q = (0, 0, 1/2)": [-165, -90, 43, 46, 67, 72, 86, 107, 108, 122, 125, 128, 135, 146, 160, 165, 197, 200, 227, 231, 237, 243, 337, 348], "q = (1, 0, 0)": [-163, -89, 39, 46, 60, 76, 81, 90, 100, 102, 115, 137, 139, 141, 159, 177, 185, 197, 227, 237, 243, 273, 310, 329], "q = (1, 0, 1/2)": [-160, -89, 53, 58, 68, 87, 88, 101, 114, 115, 117, 131, 132, 147, 151, 168, 183, 210, 225, 239, 241, 255, 336, 356], "q = (1/2, 1/2, 0)": [52, 61, 62, 78, 88, 97, 112, 116, 129, 139, 150, 158, 186, 186, 192, 192, 202, 203, 218, 230, 239, 252, 312, 320], "q = (1/2, 1/2, 1/2)": [54, 57, 72, 93, 94, 106, 109, 132, 132, 138, 155, 162, 177, 179, 193, 194, 200, 209, 219, 223, 238, 245, 334, 341]}, "dispersion_cm-1": {"(ζ, 0, 0)": {"ζ = 0": [-166, -92, 0, 0, 0, 69, 89, 101, 110, 116, 120, 134, 135, 137, 173, 178, 198, 201, 237, 239, 241, 289, 314, 322], "ζ = 1/4*": [-165, -92, 14, 20, 32, 70, 88, 101, 107, 114, 120, 133, 135, 138, 168, 180, 190, 207, 234, 239, 242, 287, 314, 323], "ζ = 1/2*": [-164, -91, 27, 35, 53, 74, 87, 97, 104, 108, 115, 133, 136, 139, 160, 179, 189, 204, 232, 238, 242, 282, 312, 326], "ζ = 3/4*": [-163, -90, 36, 44, 58, 77, 87, 88, 102, 103, 113, 135, 139, 140, 159, 177, 188, 197, 229, 238, 243, 276, 310, 328], "ζ = 1": [-163, -89, 39, 46, 60, 76, 81, 90, 100, 102, 115, 137, 139, 141, 159, 177, 185, 197, 227, 237, 243, 273, 310, 329]}, "(0, ζ, 0)": {"ζ = 0": [-92, 0, 0, 0, 69, 89, 100, 101, 116, 120, 127, 134, 137, 139, 173, 179, 185, 198, 214, 237, 241, 247, 314, 321], "ζ = 1/4*": [31, 38, 52, 53, 82, 97, 106, 112, 123, 125, 141, 149, 155, 172, 178, 184, 190, 209, 223, 230, 237, 244, 314, 320], "ζ = 1/2*": [53, 58, 59, 79, 81, 107, 107, 117, 138, 144, 156, 160, 180, 181, 191, 193, 202, 206, 216, 230, 238, 249, 311, 320], "ζ = 3/4*": [-43, 21, 54, 65, 85, 96, 96, 104, 110, 130, 131, 138, 161, 164, 178, 182, 194, 196, 218, 225, 238, 263, 309, 325], "ζ = 1": [-163, -89, 39, 46, 60, 76, 81, 90, 100, 102, 115, 137, 139, 141, 159, 177, 185, 197, 227, 237, 243, 273, 310, 329]}, "(0, 0, ζ)": {"ζ = 0": [-166, -92, 0, 0, 0, 69, 89, 101, 105, 116, 120, 133, 134, 137, 141, 173, 198, 200, 217, 237, 239, 241, 314, 346], "ζ = 1/8*": [-166, -92, 16, 18, 26, 71, 89, 100, 105, 116, 121, 132, 136, 137, 145, 172, 196, 201, 218, 236, 239, 242, 318, 347], "ζ = 1/4*": [-166, -91, 31, 32, 48, 73, 89, 100, 108, 117, 124, 129, 134, 141, 154, 168, 195, 202, 221, 233, 238, 242, 325, 348], "ζ = 3/8*": [-165, -90, 40, 41, 62, 73, 87, 102, 111, 121, 123, 131, 132, 145, 161, 164, 195, 202, 225, 232, 238, 242, 333, 348], "ζ = 1/2": [-165, -90, 43, 46, 67, 72, 86, 107, 108, 122, 125, 128, 135, 146, 160, 165, 197, 200, 227, 231, 237, 243, 337, 348]}}, "density_of_states": {"bin_width_cm-1": 20, "percent_of_modes": [0, 2, 7, 6, 7, 10, 11, 8, 8, 8, 6, 10, 4, 1, 0, 2, 5, 1], "percent_imaginary": 3.5}, "mean_frequency_cm-1": null, "zero_point_energy_meV_per_atom": null, "vibrational_entropy_J_per_K_mol_atoms": null, "isochoric_heat_capacity_J_per_K_mol_atoms": null}, "ground_state": {"method": "r²SCAN", "program": "our DFT code", "energy_above_hull_meV_per_atom": 27, "magnetic_order": "none"}, "notes_on_the_results": {"notes": ["For the interpolation, each force constant, apart from the dipoles' part, which is summed by Ewald's method, is shared among its pair's periodic images, with weights that fall as the seventh power of their distance, and the shares are then adjusted to meet Born and Huang's conditions of rotational invariance and zero stress. That leaves the modes at the superlattice's own wavevectors as they were calculated.", "There are imaginary modes at 4 of the 6 wavevectors that were calculated. The lowest calculated mode is 166i cm⁻¹ at Γ. It has 80% of its kinetic energy on S and 20% on Sb, and moves the atoms mostly along b. S moves furthest. So the crystal would distort at 0 K, unless zero-point motion prevents it. Heat can make such a structure stable, which harmonic phonons can't show.", "The sums over the modes don't count as values, since they need every mode to be real. With every imaginary mode, which is 3.5% of all, taken as a real one of the same size, the sums over the zone give a mean frequency of 160 cm⁻¹, a zero-point energy of 29.7 meV per atom, and at 298 K an entropy of 35.8 and a heat capacity of 23.5 J/(K·mol of atoms). The lowest gap in the spectrum runs from 289 to 309 cm⁻¹.", "The dispersion's lines are in the reciprocal axes of the conventional cell, and run from Γ up to the wave that doubles the primitive cell. A point with * is interpolated, which is least sure for the lowest branches, and can make a real mode imaginary, or an imaginary one real. At ζ = 0 the longitudinal modes have their shift for that direction.", "The remaining notes are on the crystal's structure and ground state.", "The crystal lies 27 meV per atom above another structure of this formula, one from the Materials Project in space group C2/c.", "Without spin–orbit coupling, a narrow gap in r²SCAN of a compound of Sb, Te, Hg or Tl can be too wide as well as too narrow."]}, "run_times": {"this_property": ["Our DFT code, r²SCAN single point, 17 runs (8 atoms, 128 k-points): 12 to 18 s each on 4 vCPUs (AMD EPYC), summing to 4.5 min.", "Our DFT code, r²SCAN single point, 48 runs (16 atoms, 64 k-points): 8 to 13 s each on 16 vCPUs (AMD EPYC), summing to 8.3 min.", "Our DFT code, r²SCAN DFPT permittivity and Born charges with their ground state (8 atoms, 200 k-points, 1,350-point k-mesh for the density and further k-points of its own for the field's response): 38 s on 16 vCPUs (AMD EPYC).", "phonopy, phonon spectrum and thermal properties from given force constants (8 atoms): 2 s on 4 vCPUs (Intel Xeon).", "phonopy, phonon spectrum and thermal properties from given force constants (8 atoms): 49 s on 1 vCPU (Intel Xeon).", "phonopy, phonon density of states from given force constants (8 atoms): 19 s on 1 vCPU (Intel Xeon).", "phonopy, phonon dispersion from given force constants (8 atoms): 1 s on 1 vCPU (Intel Xeon).", "Together these used 2.7 vCPU-hours."]}}